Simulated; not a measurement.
{"material": "amorphous SiO₂/largely crystalline HfO₂ with an oxide layer of 75% Ga and 25% Ge", "family": "dipole layers between amorphous silica and largely crystalline hafnia", "design": {"dopant": "Ge", "codopant": "Ga", "share": 75}, "added_cations_1e14_per_cm2": {"Ga": 5.44, "Ge": 1.81}, "method": "Learned potentials made this structure. NEP89 quenched the two films, and PET-MAD relaxed them, and then, with every mass set to 25 u, melted the middle of the stack at 5000 K, held it at 3200 K for 4.5 ps, cooled it to 1400 K in 9 ps and then to 100 K, and relaxed it. r²SCAN at 500 eV (PAW, Γ point, dipole correction) then relaxed it for up to 12 steps, towards 0.12 eV/Å. Atoms tagged 0 stayed where the potentials put them, and those tagged 2 moved as one body. The undoped stacks' and crystalline oxides' values were calculated beforehand in the DFT code, with the same PAW files. A threshold shift is the vacuum step of a blank, which is the same stack with a layer of HfO₂, less this stack's.", "check_against_measurements": "This method missed its check: for six elements, differences between mean shifts were 0.32 V off, where 0.25 was allowed and predicting no change gives 0.44. That supports a large change's direction, and not its size. The other quantities are unchecked. No measured shift was compared for Ga. No measured shift was compared for Ge.", "limits": "There is no silicon channel, gate metal or fixed charge, and the layer was put at the interface by hand. The potentials have no explicit long-range electrostatics. PET-MAD's energies favour large dipoles more than r²SCAN's do, so it probably exaggerates differences between layers. The slab's free faces can set its gap. The melt's height is fixed by an assumed volume for each oxide, which the added thickness mostly repeats.", "note": "This is one small glass. Its step scatters from glass to glass by 0.6 to 1.2 V, depending on the layer, so only the mean of many is a prediction. A state's shares are as the DFT code divides it among the atoms, and another division would give other shares.", "zero_of_the_shifts": "The blank only adds HfO₂ to HfO₂, which should shift nothing, yet its vacuum step lies 0.26 ± 0.05 V from that of the stack with no layer, for an unknown cause. So the zero of these shifts is unsure by about that much, and those from the blank were mostly more negative than the measured ones.", "threshold_shift_of_all_cells_V": {"mean": 0.175, "standard_error": 0.072, "cells": 128, "mean_from_the_stack_with_no_layer": 0.44}, "r2SCAN": {"vacuum_step_hafnia_less_silica_eV": -2.141, "slab_gap_eV": 4.046, "highest_filled_state_shares": {"Si": 0.0, "O": 0.95, "Hf": 0.04, "Ge": 0.0, "Ga": 0.01}, "lowest_empty_state_shares": {"Si": 0.0, "O": 0.4, "Hf": 0.6, "Ge": 0.0, "Ga": 0.0}, "threshold_shift_V": 0.614, "largest_force_left_eV_per_angstrom": 0.093, "dopants": {"Ga": {"effective_coordination_number": 4.09, "oxygen_bond_angstrom": 1.873, "share_of_its_oxygens_on_Si": 0.48, "share_of_its_oxygens_on_Hf": 0.62}, "Ge": {"effective_coordination_number": 4.18, "oxygen_bond_angstrom": 1.767, "share_of_its_oxygens_on_Si": 0.56, "share_of_its_oxygens_on_Hf": 0.56}}, "Si_O_Si_bridges": 39, "oxygens_on_one_Si": 18, "O_O_bonds": 0}, "structure_from_the_learned_potentials": {"cell_angstrom": [10.5, 10.5, 29.0], "elements": "Si Si O O Si O Si O Si Si O O O O O O Si O O Si O O Si O O O O O Si O O O O Si O O Si Si O O Si O Si Si O O Si Si O O O O O O Si O O O O O O O Si O O Si O Si Si O O Si O O O Hf Hf O Hf Hf O Hf Hf O O O O O O Hf O O O O O O O O O Hf Hf O O O Hf Hf O O O Hf O O O O Hf O Hf O O Hf Hf O Hf Hf Hf Hf O O O O O Hf O Hf O O O O O Hf O O O Hf O Ge O O Ga Ga O Ga Ga O O O O O O Ga O Ga O O Ge", "tags": "101011110001111000100001101100000001100111100011101010011100011000010001112212221112122122111221222121121112122221211122121121211122221121211122111111111111111111111", "positions_angstrom": [[9.479, 5.575, 16.244], [3.743, 7.962, 6.323], [4.311, 9.722, 19.038], [6.683, 7.696, 8.218], [9.342, 8.458, 12.364], [1.221, 7.629, 9.755], [6.543, 9.884, 12.3], [2.662, 5.547, 9.255], [7.82, 4.75, 7.376], [2.595, 2.684, 7.652], [5.491, 1.182, 6.489], [0.066, 10.346, 15.834], [5.082, 5.57, 13.02], [5.165, 9.387, 12.967], [6.262, 10.052, 10.674], [7.615, 5.301, 8.894], [2.109, 6.927, 8.632], [10.08, 1.79, 8.488], [6.136, 6.599, 10.691], [6.416, 6.373, 9.102], [4.412, 10.348, 8.451], [3.906, 3.559, 7.971], [4.159, 0.345, 6.915], [4.664, 8.154, 16.885], [7.773, 8.846, 12.575], [9.396, 4.462, 7.212], [4.119, 1.507, 13.642], [4.313, 1.177, 10.85], [6.806, 7.455, 6.606], [1.114, 6.364, 7.5], [6.284, 1.548, 8.985], [2.072, 2.208, 9.088], [2.573, 7.153, 5.47], [4.028, 4.717, 9.092], [5.128, 5.672, 8.439], [6.358, 3.086, 14.663], [0.007, 8.667, 9.491], [6.64, 1.864, 7.42], [7.368, 5.939, 6.35], [0.126, 1.35, 11.216], [9.802, 5.371, 13.296], [2.424, 2.562, 12.06], [6.997, 1.528, 14.503], [9.496, 8.738, 6.678], [3.752, 9.564, 6.022], [1.523, 3.654, 6.979], [3.431, 1.28, 12.194], [1.533, 3.37, 13.182], [4.464, 4.584, 10.671], [0.493, 5.216, 5.283], [9.561, 8.643, 10.775], [6.892, 3.44, 7.143], [8.467, 1.639, 15.1], [9.544, 8.254, 8.239], [1.056, 6.641, 5.908], [5.837, 0.733, 15.41], [0.862, 10.023, 9.254], [0.78, 1.983, 13.871], [3.296, 7.754, 7.887], [2.926, 1.389, 6.761], [8.011, 1.134, 7.022], [2.853, 6.326, 16.393], [4.804, 5.999, 11.469], [10.473, 7.84, 5.725], [5.292, 7.533, 5.99], [9.605, 1.288, 6.994], [10.063, 10.273, 6.613], [5.304, 0.483, 9.726], [0.107, 3.94, 6.275], [7.954, 8.522, 6.136], [10.096, 2.412, 5.886], [4.225, 0.954, 15.167], [0.7, 5.767, 20.081], [3.818, 2.195, 16.24], [1.898, 4.016, 21.9], [8.618, 0.515, 23.282], [6.651, 5.21, 14.244], [4.616, 7.521, 21.707], [3.371, 0.517, 23.292], [6.032, 2.267, 22.182], [3.305, 10.2, 15.483], [1.24, 7.552, 19.276], [5.052, 3.702, 19.495], [9.868, 4.019, 21.696], [0.494, 2.459, 16.86], [9.867, 0.518, 21.7], [4.667, 2.27, 23.658], [6.951, 9.256, 19.876], [4.617, 0.521, 21.704], [0.784, 5.767, 22.182], [10.264, 5.219, 14.883], [6.668, 7.163, 14.766], [6.282, 2.234, 20.187], [9.866, 7.518, 21.697], [1.897, 7.519, 21.902], [8.918, 2.495, 19.239], [9.915, 2.27, 23.656], [7.475, 9.268, 23.706], [7.474, 5.763, 23.711], [7.704, 0.907, 19.612], [6.032, 9.267, 22.184], [2.482, 4.206, 14.173], [6.955, 0.824, 13.026], [2.224, 2.267, 23.717], [9.771, 9.173, 17.108], [2.97, 0.251, 19.868], [3.513, 4.368, 18.173], [2.225, 9.268, 23.716], [9.392, 0.075, 18.539], [3.369, 7.517, 23.294], [7.146, 0.517, 21.89], [4.617, 4.025, 21.706], [1.897, 0.517, 21.904], [1.411, 9.327, 20.156], [0.784, 2.267, 22.186], [4.982, 5.125, 15.692], [7.963, 7.36, 19.738], [1.183, 8.348, 17.358], [9.916, 9.263, 23.656], [8.621, 7.514, 23.283], [9.798, 4.352, 19.5], [7.474, 2.265, 23.705], [5.959, 9.372, 18.003], [2.822, 8.349, 16.129], [0.783, 9.266, 22.185], [2.372, 2.719, 17.9], [7.147, 4.017, 21.892], [6.734, 7.166, 17.99], [5.402, 5.664, 19.751], [3.592, 2.16, 19.472], [7.144, 7.515, 21.898], [3.369, 4.017, 23.293], [9.916, 5.764, 23.653], [8.62, 4.014, 23.281], [8.253, 5.488, 19.978], [3.005, 7.584, 14.204], [4.666, 5.768, 23.668], [8.278, 4.854, 13.188], [2.224, 5.768, 23.713], [4.446, 6.237, 17.904], [0.933, 2.889, 19.492], [3.103, 7.134, 18.938], [4.668, 9.27, 23.662], [6.03, 5.765, 22.189], [2.543, 10.349, 12.361], [0.728, 1.225, 9.616], [9.764, 6.933, 12.815], [9.608, 7.891, 18.894], [0.716, 0.414, 12.637], [10.466, 1.555, 18.474], [7.858, 5.33, 16.082], [5.32, 3.371, 16.246], [10.254, 1.571, 15.406], [6.066, 3.604, 17.829], [1.827, 0.749, 18.31], [6.622, 0.692, 18.06], [7.686, 9.081, 16.681], [0.391, 4.379, 12.575], [3.686, 7.176, 11.489], [3.393, 5.684, 14.72], [10.31, 9.474, 13.166], [3.609, 8.524, 12.711], [9.322, 7.245, 16.236], [10.069, 5.022, 17.61], [7.465, 7.329, 16.275]]}, "structure_after_r2SCAN": {"cell_angstrom": [10.5, 10.5, 29.0], "elements": "Si Si O O Si O Si O Si Si O O O O O O Si O O Si O O Si O O O O O Si O O O O Si O O Si Si O O Si O Si Si O O Si Si O O O O O O Si O O O O O O O Si O O Si O Si Si O O Si O O O Hf Hf O Hf Hf O Hf Hf O O O O O O Hf O O O O O O O O O Hf Hf O O O Hf Hf O O O Hf O O O O Hf O Hf O O Hf Hf O Hf Hf Hf Hf O O O O O Hf O Hf O O O O O Hf O O O Hf O Ge O O Ga Ga O Ga Ga O O O O O O Ga O Ga O O Ge", "tags": "101011110001111000100001101100000001100111100011101010011100011000010001112212221112122122111221222121121112122221211122121121211122221121211122111111111111111111111", "positions_angstrom": [[9.567, 5.479, 16.007], [3.743, 7.962, 6.323], [4.434, 9.651, 18.748], [6.683, 7.696, 8.218], [9.384, 8.43, 12.296], [1.225, 7.63, 9.756], [6.591, 9.809, 12.198], [2.661, 5.543, 9.25], [7.82, 4.75, 7.376], [2.595, 2.684, 7.652], [5.491, 1.182, 6.489], [0.169, 10.362, 15.697], [5.004, 5.59, 12.992], [5.205, 9.353, 12.876], [6.303, 9.969, 10.579], [7.615, 5.301, 8.894], [2.109, 6.927, 8.632], [10.08, 1.79, 8.488], [6.15, 6.581, 10.698], [6.416, 6.373, 9.102], [4.412, 10.348, 8.451], [3.906, 3.559, 7.971], [4.159, 0.345, 6.915], [4.846, 8.034, 16.629], [7.806, 8.766, 12.501], [9.396, 4.462, 7.212], [4.158, 1.485, 13.538], [4.374, 1.131, 10.811], [6.806, 7.455, 6.606], [1.114, 6.364, 7.5], [6.284, 1.548, 8.985], [2.072, 2.208, 9.088], [2.573, 7.153, 5.47], [4.028, 4.717, 9.092], [5.128, 5.672, 8.439], [6.442, 3.021, 14.453], [0.042, 8.687, 9.451], [6.64, 1.864, 7.42], [7.368, 5.939, 6.35], [0.129, 1.277, 11.178], [9.86, 5.311, 13.07], [2.459, 2.513, 11.92], [7.09, 1.468, 14.339], [9.496, 8.738, 6.678], [3.752, 9.564, 6.022], [1.523, 3.654, 6.979], [3.454, 1.244, 12.108], [1.579, 3.346, 13.023], [4.462, 4.58, 10.666], [0.493, 5.216, 5.283], [9.607, 8.746, 10.735], [6.892, 3.44, 7.143], [8.55, 1.615, 14.949], [9.544, 8.254, 8.239], [1.056, 6.641, 5.908], [5.932, 0.679, 15.25], [0.925, 10.016, 9.165], [0.837, 1.983, 13.76], [3.296, 7.754, 7.887], [2.926, 1.389, 6.761], [8.011, 1.134, 7.022], [2.999, 6.228, 16.151], [4.777, 6.021, 11.417], [10.473, 7.84, 5.725], [5.292, 7.533, 5.99], [9.605, 1.288, 6.994], [10.063, 10.273, 6.613], [5.342, 0.442, 9.69], [0.107, 3.94, 6.275], [7.954, 8.522, 6.136], [10.096, 2.412, 5.886], [4.318, 0.889, 15.032], [0.863, 5.624, 19.818], [3.936, 2.136, 16.105], [2.055, 3.903, 21.641], [8.775, 0.402, 23.023], [6.737, 5.134, 14.052], [4.774, 7.408, 21.448], [3.528, 0.404, 23.032], [6.189, 2.154, 21.922], [3.417, 10.132, 15.365], [1.36, 7.426, 19.015], [5.193, 3.616, 19.273], [10.026, 3.906, 21.437], [0.612, 2.426, 16.761], [10.025, 0.405, 21.441], [4.824, 2.157, 23.399], [7.079, 9.145, 19.619], [4.774, 0.408, 21.445], [0.942, 5.654, 21.923], [10.332, 5.098, 14.647], [6.786, 7.083, 14.524], [6.418, 2.128, 19.936], [10.023, 7.405, 21.438], [2.054, 7.406, 21.642], [9.047, 2.38, 18.99], [10.072, 2.157, 23.397], [7.632, 9.155, 23.446], [7.632, 5.65, 23.452], [7.828, 0.797, 19.367], [6.189, 9.154, 21.925], [2.543, 4.186, 13.988], [7.04, 0.759, 12.875], [2.382, 2.154, 23.458], [9.887, 9.088, 16.878], [3.106, 0.15, 19.626], [3.649, 4.281, 17.974], [2.383, 9.155, 23.457], [9.539, -0.06, 18.359], [3.527, 7.404, 23.034], [7.304, 0.404, 21.631], [4.774, 3.912, 21.447], [2.054, 0.404, 21.644], [1.573, 9.198, 19.898], [0.941, 2.154, 21.926], [5.118, 5.053, 15.556], [8.071, 7.222, 19.481], [1.263, 8.241, 17.114], [10.073, 9.15, 23.397], [8.778, 7.4, 23.024], [9.93, 4.22, 19.258], [7.631, 2.152, 23.446], [6.097, 9.278, 17.749], [2.956, 8.254, 15.97], [0.94, 9.153, 21.926], [2.511, 2.636, 17.721], [7.304, 3.904, 21.632], [6.893, 7.055, 17.727], [5.58, 5.588, 19.52], [3.738, 2.067, 19.257], [7.301, 7.402, 21.639], [3.527, 3.904, 23.033], [10.073, 5.651, 23.394], [8.777, 3.901, 23.022], [8.421, 5.369, 19.768], [3.032, 7.58, 14.039], [4.824, 5.655, 23.409], [8.329, 4.806, 12.95], [2.381, 5.655, 23.453], [4.61, 6.129, 17.629], [1.056, 2.683, 19.428], [3.225, 7.069, 18.613], [4.826, 9.157, 23.403], [6.187, 5.652, 21.93], [2.565, 10.317, 12.281], [0.744, 1.2, 9.583], [9.832, 6.888, 12.653], [9.712, 7.771, 18.651], [0.729, 0.363, 12.598], [10.633, 1.401, 18.33], [7.951, 5.227, 15.836], [5.455, 3.295, 16.067], [10.328, 1.585, 15.302], [6.234, 3.542, 17.627], [1.974, 0.648, 18.073], [6.773, 0.592, 17.806], [7.814, 9.012, 16.417], [0.454, 4.332, 12.345], [3.689, 7.209, 11.365], [3.538, 5.645, 14.458], [10.337, 9.419, 13.151], [3.61, 8.565, 12.584], [9.432, 7.148, 15.98], [10.163, 4.951, 17.379], [7.592, 7.266, 16.021]]}, "run_times": ["melt and quench of 2 cells with the learned potential PET-MAD, 64 runs (165 atoms): 2,608 to 5,691 s each on 4 vCPUs (AMD EPYC, Intel Xeon).", "r²SCAN relaxation, 128 runs (165 atoms): 103 to 816 s each on 16 vCPUs (AMD EPYC, Intel Xeon).", "HSE06 single point, 4 runs (165 atoms): 396 to 759 s each on 16 vCPUs (AMD EPYC)."]}